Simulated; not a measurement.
{"formula": "CuB2O4", "space_group": "I-42d", "property": "relaxed structure and ground state", "method": {"name": "LDA", "program": "dft", "in_general": "The crystal is relaxed with density functional theory in a plane-wave PAW code, using LDA, the local density approximation, with spin. DFT starts from a learned potential's guess (PET-MAD or PET-OMat) where that lies near the starting structure, and from the starting structure too where the guess goes far. A few collinear magnetic orders are tried wherever a moment survives, and the relaxation keeps the starting symmetry unless such an order lowers it. All this is at 0 K, for perfectly ordered crystals, without zero-point energy, spin–orbit coupling, a Hubbard U or long-range dispersion forces.", "caveats": ["Its PAW files were made for PBE, and in tests two programs' LDA formation energies typically differed by 0.01 eV per atom, and by 0.02 in oxides."]}, "structure": {"cell": {"a": 11.368, "c": 5.558}, "sites": [["Cu", "4a", 0, 0, 0], ["Cu", "8d", 0.4179, 0.25, 0.125], ["B", "8d", 0.9991, 0.25, 0.125], ["B", "16e", 0.1474, 0.6848, 0.4475], ["O", "8d", 0.2532, 0.25, 0.125], ["O", "8d", 0.5827, 0.25, 0.125], ["O", "16e", 0.0704, 0.6577, 0.2424], ["O", "16e", 0.0738, 0.1884, 0.2997]], "relaxed_in": "LDA", "starting_structure": "a measured one from the Crystallography Open Database", "before_relaxation": {"space_group": "I-42d", "cell": {"a": 11.484, "c": 5.62}, "sites": [["Cu", "4a", 0, 0, 0], ["Cu", "8d", 0.4185, 0.25, 0.125], ["B", "8d", 0.9989, 0.25, 0.125], ["B", "16e", 0.1484, 0.6838, 0.4492], ["O", "8d", 0.2528, 0.25, 0.125], ["O", "8d", 0.5827, 0.25, 0.125], ["O", "16e", 0.0708, 0.659, 0.2481], ["O", "16e", 0.0745, 0.189, 0.2956]]}}, "values": {"volume_Å3_per_atom": 8.55, "density_g_per_cm3": 4.14, "formation_energy_eV_per_atom": -2.2, "band_gap_eV": 0.47, "least_direct_gap_eV": 0.49, "magnetic_order": "antiferromagnetic", "net_spin_moment_μB_per_formula_unit": 0.0, "largest_atomic_spin_moment_μB": 0.62}, "measured": ["Measured at an unlisted temperature: a = 11.484 Å and c = 5.620 Å (Martinez-Ripoll et al., Acta Crystallographica B, 1971; COD 9013890). The relaxed volume is 3.1% smaller. In the measured cell, the relaxed fractional coordinates put every atom within 0.04 Å of its measured place."], "notes_on_the_results": {"notes": ["Relaxed CuB₂O₄: space group I-42d, 42 atoms in the primitive cell, 8.55 Å³ per atom, 4.14 g/cm³", "Neighbours: Cu1 has 4 O at 1.96 Å [CuO₄ square]. Cu2 has 4 O (2 at 1.87 and 2 at 1.94 Å) [CuO₄ square]. B1 and B2 have 4 O at 1.44 to 1.47 Å. O1, O2, O3 and O4 have 2 B at 1.44 to 1.47 Å (113 to 121° apart) and 1 Cu at 1.87 to 1.96 Å. The shortest Cu–Cu distance is 3.65 Å.", "Formation energy: −2.200 eV per atom, from fcc Cu (space group Fm-3m), α-rhombohedral B (space group R-3m) and O₂ molecules.", "Magnetism: undecided, since the lowest states are too close to rank with confidence. One has a net moment of 0.3 μB per formula unit, and the results here are for another, which is antiferromagnetic, with no net moment. Spins are opposed in half of the Cu1–Cu2 pairs at 3.65 Å and in all of the Cu2–Cu2 pairs at 4.45 Å. The spins form alternating (110) layers, 1.3 Å apart. The moments within atomic spheres, whose radii are about 0.4 of each atom's shortest bond and so grow with it, are Cu1 ±0.55, Cu2 ±0.62, O1 ±0.05, O2 ±0.06, O3 ±0.05, O4 ±0.07 μB.", "This is the lowest state found from 16 collinear starts. On the structure relaxed from parallel spins, rougher runs with fewer k-points give the states these energies in meV per Cu, by the share of pairs that are opposed: this order (half of Cu1–Cu2 at 3.65 Å, all of Cu2–Cu2 at 4.45 Å and none at 4.72 Å), −13.1; half of Cu1–Cu2 at 3.65 Å, half of Cu2–Cu2 at 4.45 Å and half at 4.72 Å, −12.8; half of Cu1–Cu2 at 3.65 Å, half of Cu2–Cu2 at 4.45 Å and all at 4.72 Å, −12.7; parallel, 0; all of Cu1–Cu2 at 3.65 Å, none of Cu2–Cu2 at 4.45 Å and none at 4.72 Å, +0.6. With each relaxed and with the full k-points, this state lies 13.3 meV per Cu below parallel spins. The list leaves out further states, from −12.6 up. In the list, the states at 0 and +0.6 are metals.", "Band gap (LDA): 0.47 eV, indirect, from the zone-boundary point k = (1, 0, 0) to the zone-boundary point k = (0.5, 0.5, 0). The least direct gap is 0.49 eV, at the zone-boundary point k = (1, 0, 0). Here k is in the reciprocal axes of the conventional cell."]}, "run_times": {"this_calculation": ["The learned potential PET-MAD, first guess at the structure, which DFT may not use (42 atoms): 10 s on 4 vCPUs (AMD EPYC).", "LDA single point, 4 runs (42 atoms): from 19 s (24 k-points, spin-polarised) to 33 s (48 k-points, spin-polarised, light settings) on 4 vCPUs (Intel Xeon), summing to 1.7 min.", "LDA single point, 17 runs (spin-polarised): from 9 s (42 atoms, 48 k-points, light settings) to 70 s (84 atoms, 48 k-points, light settings) on 16 vCPUs, summing to 9.0 min.", "LDA relaxation, 3 runs (42 atoms, 160 k-points, spin-polarised): from 32 s (5 steps) to 4.3 min (4 steps) on 16 vCPUs, summing to 6.7 min.", "LDA single point with band energies, 2 runs (42 atoms, 160 k-points, spin-polarised): 64 s (bands at 27 k-points) and 1.7 min (bands at 110 k-points) on 16 vCPUs.", "Together these used 5.0 vCPU-hours."]}}